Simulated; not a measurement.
{"formula": "Mg4HfTa3N8", "space_group": "R-3m", "property": "relaxed structure and formation energy", "method": {"name": "r²SCAN", "program": "dft", "known_error": "On compounds other than oxides and halides in our tests, it missed measured formation enthalpies by 0.06 eV per atom and volumes by 1.6% on average. Its competing phases and elements may have used any of our builds. Put on one zero, their energies agreed within 0.13 meV per atom in nine of ten, but about one magnetic run in fifty ended in another state."}, "notes": ["A learned potential took the relaxation's first steps, and DFT finished it. No distortion of lower symmetry was looked for, except any that an order of spins or orbitals brings, so the crystal may be unstable against one.", "The values with spin–orbit coupling rest on a further run, with no atom moved. All the others leave it out.", "The hull is built from a list of measured and predicted phases of these elements, in the same method. Most of those were relaxed by a learned potential and then loosely by DFT, which in a few left the potential's cell as it was.", "In our tests the cohesive energies of 22 transition metals missed by 0.4 eV per atom on average, and a compound carries its elements' errors in proportion.", "The states at the Fermi level are averaged over about 0.1 eV.", "A label such as Mg1 counts that element's sites, in the structure's order.", "The formation energy is relative to hcp Mg, hcp Hf, bcc Ta and N₂ molecules.", "Our list of phases has no other structure of this formula, so none was compared."], "structure": {"cell": {"a": 6.156, "c": 15.443}, "sites": [["Mg", "3a", 0, 0, 0], ["Mg", "9e", 0.5, 0, 0], ["Hf", "3b", 0, 0, 0.5], ["Ta", "9d", 0.5, 0, 0.5], ["N", "6c", 0, 0, 0.2479], ["N", "18h", 0.1642, 0.8358, 0.0862]], "relaxed_in": "r²SCAN", "before_relaxation": {"source": "a calculated one from the Alexandria database", "space_group": "R-3m", "cell": {"a": 6.191, "c": 15.539}, "sites": [["Mg", "3a", 0, 0, 0], ["Mg", "9e", 0.5, 0, 0], ["Hf", "3b", 0, 0, 0.5], ["Ta", "9d", 0.5, 0, 0.5], ["N", "6c", 0, 0, 0.2479], ["N", "18h", 0.1643, 0.8357, 0.0862]]}}, "values": {"formation_energy_eV_per_atom": -1.359, "energy_above_hull_meV_per_atom": 84, "cohesive_energy_eV_per_atom": 6.07, "band_gap_eV": 0.0, "states_at_fermi_level_per_eV_per_atom": 0.21, "unenhanced_sommerfeld_coefficient_mJ_per_K2_per_mol_of_atoms": 0.51, "density_g_per_cm3": 9.15, "volume_Å3_per_atom": 10.56, "magnetic_order": "none", "formation_energy_with_spin_orbit_eV_per_atom": -1.355, "band_gap_with_spin_orbit_eV": 0.0, "states_at_fermi_level_with_spin_orbit_per_eV_per_atom": 0.22, "dimensions_of_bonding": 3, "is_polar": false, "nearest_neighbours_Å": {"Ta–N": 2.16, "Hf–N": 2.19, "Mg–N": 2.2}, "neighbours": {"Mg1": "6 N at 2.20 Å [MgN₆ octahedron]", "Mg2": "6 N (2 at 2.21 and 4 at 2.23 Å) [MgN₆ octahedron]", "Hf": "6 N at 2.19 Å and 6 Ta at 3.08 Å [HfN₆ octahedron]", "Ta": "6 N (4 at 2.16 and 2 at 2.18 Å), 2 Hf at 3.08 Å and 4 Ta at 3.08 Å [TaN₆ octahedron]", "N1": "3 Ta at 2.18 Å and 3 Mg at 2.21 Å", "N2": "2 Ta at 2.16 Å, 1 Hf at 2.19 Å and 3 Mg (1 at 2.20 and 2 at 2.23 Å)"}, "shortest_distances_of_other_pairs_Å": {"Mg–Mg": 3.08, "Mg–Hf": 3.13, "Mg–Ta": 3.13}, "lowest_mixture_of_other_formulas": [{"formula": "Mg2TaN3", "space_group": "C2/m", "share_of_atoms": 0.375, "formation_energy_eV_per_atom": -1.323, "structure_is_by_analogy": true}, {"formula": "MgTa2N3", "space_group": "P6_3/mcm", "share_of_atoms": 0.375, "formation_energy_eV_per_atom": -1.404, "structure_is_from": "the Materials Project"}, {"formula": "MgHfN2", "space_group": "I4_1/amd", "share_of_atoms": 0.25, "formation_energy_eV_per_atom": -1.68, "structure_is_by_analogy": true}], "energy_above_that_mixture_meV_per_atom": 84}, "notes_on_the_results": {"notes": ["Through its 6 N, Mg1 shares edges with 6 Mg and 6 Ta, and corners with 6 Hf. Through its 6 N, Mg2 shares edges with 6 Mg, 2 Hf and 4 Ta, and corners with 6 Ta. Through its 6 N, Hf shares edges with 6 Mg and 6 Ta, and corners with 6 Mg. Through its 6 N, Ta shares edges with 6 Mg, 2 Hf and 4 Ta, and corners with 6 Mg.", "No lower state came from starting with parallel or opposed spins."]}, "run_times": {"relaxation_and_ground_state": ["The learned potential PET-MAD, first guess at the structure, which DFT may not use (16 atoms): 14 s on 4 vCPUs (AMD EPYC).", "r²SCAN single point, 5 runs (16 atoms): from 10 s (4×4×4 k-mesh, spin-polarised) to 19 s (6×6×6 k-mesh, spin-polarised, light settings) on 4 vCPUs (AMD EPYC), summing to 74 s.", "r²SCAN single point, 6 runs: from 11 s (16 atoms, 6×6×6 k-mesh, spin-polarised, light settings) to 35 s (32 atoms, 108 k-points, spin-polarised, light settings) on 16 vCPUs (AMD EPYC), summing to 1.9 min.", "r²SCAN relaxation (16 atoms, 6×6×6 k-mesh, 5 steps): 10 s on 16 vCPUs (AMD EPYC).", "r²SCAN single point with band energies (16 atoms, 320 k-points, bands at 162 k-points): 10 s on 16 vCPUs (AMD EPYC).", "r²SCAN single point with density of states (16 atoms, 5×5×5 k-mesh, 10×10×10 k-mesh for the density of states): 9 s on 16 vCPUs (AMD EPYC).", "r²SCAN+SOC single point with density of states (16 atoms, 5×5×5 k-mesh, 10×10×10 k-mesh for the density of states): 42 s on 16 vCPUs (Intel Xeon).", "Together these used 55 vCPU-minutes."]}}